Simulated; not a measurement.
{"formula": "Y2Pd3Al5", "space_group": "Ibam", "property": "orbital make-up of the electronic states", "method": {"name": "r²SCAN, with Löwdin's projections of the states", "program": "our DFT code", "known_error": "In our tests on 61 crystals, our DFT code and VASP agreed within 0.05 eV on a centre and 1 point on a share nine times in ten, but another choice of orbitals often changes a share by 10 to 60% of itself, and typically moves a centre by 0.1 eV, or by 0.3 for an early metal's d and 0.7 for a metal's p."}, "notes": ["Our DFT code projects the states on free atoms' orbitals, made orthogonal by Löwdin's method, and our own script averages over energy, so counts and shares are approximate.", "A shell's centre is the mean energy of the middle 80% of its filled states, over all its element's atoms, and its marks are the means around their 10% and 90% points. Its count includes its share of the bonds, so a formally empty shell has one too.", "Energies are from the Fermi level, and states are counted down to −12 eV, or −17 for Y 4d and Al 3p. A shell may have gaps between its marks, so its centre is a mean and needn't be a level. Weight in a distant band can pull a mark far out, and the centre too.", "Densities of states are of both spins, and are converged to about 5%, except beside narrow peaks and in dips. Those at the Fermi level are averaged over about 0.1 eV, so beside a steep edge they take in its tail.", "The rest of the states lies in shells that aren't named, such as most elements' outer s, or in no orbital, as between the atoms. Most metals' empty p shells aren't projected on, so their neighbours' counts and shares take in part of that weight.", "The d shell of Y is wide enough to take in part of the neighbours' states, so its weight in the filled states and at the Fermi level can be too high."], "structure": {"cell": {"a": 10.222, "b": 12.674, "c": 5.684}, "sites": [["Y", "8j", 0.2225, 0.3547, 0], ["Pd", "4a", 0, 0, 0.25], ["Pd", "8j", 0.0953, 0.6431, 0], ["Al", "4b", 0.5, 0, 0.25], ["Al", "8g", 0, 0.2091, 0.25], ["Al", "8j", 0.17, 0.0923, 0]], "relaxed_in": "r²SCAN", "starting_structure": "a calculated one from the Alexandria database"}, "values": {"filled_shells": {"Y 4d": {"electrons_per_atom": 2.1, "centre_eV": -2.24, "lower_mark_eV": -5.9, "upper_mark_eV": -0.3}, "Pd 4d": {"electrons_per_atom": 9.3, "centre_eV": -3.96, "lower_mark_eV": -5.2, "upper_mark_eV": -2.5}, "Al 3p": {"electrons_per_atom": 2.2, "centre_eV": -3.03, "lower_mark_eV": -6.6, "upper_mark_eV": -0.6}}, "states_at_the_fermi_level_per_eV_per_atom": 0.39, "mean_states_per_eV_per_atom_in_ranges_from_the_fermi_level": {"−1.5 to 0 eV": 0.48, "−0.3 to 0 eV": 0.44, "0 to 0.3 eV": 0.42, "0 to 1.5 eV": 0.34}, "shares_at_the_fermi_level_percent": {"Al 3p": 41, "Y 4d": 33, "Pd 4d": 16, "the rest": 9}, "states_at_the_fermi_level_per_eV_per_atom_of_its_element": {"Y 4d": 0.65, "Pd 4d": 0.21, "Al 3p": 0.32}}, "ground_state": {"method": "r²SCAN", "program": "our DFT code", "energy_above_hull_meV_per_atom": 42, "magnetic_order": "none"}, "notes_on_the_results": {"notes": ["Within 1.5 eV of the Fermi level the density of states, per eV and atom and averaged over about 0.1 eV, is highest (0.62) at the lower end of that range. Within 1.5 eV of the Fermi level it is lowest (0.22) at +1.20 eV."]}, "run_times": {"this_property": ["Our DFT code, r²SCAN single point with density of states (20 atoms, 7×7×7 k-mesh, 13×13×13 k-mesh for the density of states): 96 s on 16 vCPUs (AMD EPYC)."]}}